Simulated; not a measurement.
{"formula": "BaFe2GeN2", "space_group": "P2_1/m", "property": "relaxed structure and formation energy", "method": {"name": "r²SCAN", "program": "dft", "known_error": "On magnetic metals in our tests, it missed measured formation enthalpies by 0.08 eV per atom and volumes by 2% on average. Its competing phases and elements may have used any of our builds. Put on one zero, their energies agreed within 0.13 meV per atom in nine of ten, but about one magnetic run in fifty ended in another state."}, "notes": ["A learned potential took the relaxation's first steps, and DFT finished it. No distortion of lower symmetry was looked for, except any that an order of spins or orbitals brings, so the crystal may be unstable against one.", "The hull is built from a list of measured and predicted phases of these elements, in the same method. Most of those were relaxed by a learned potential and then loosely by DFT, which in a few left the potential's cell as it was.", "In our tests the cohesive energies of 22 transition metals missed by 0.4 eV per atom on average, and a compound carries its elements' errors in proportion.", "A label such as N1 counts that element's sites, in the structure's order.", "Our list of phases has no other structure of this formula, so none was compared.", "r²SCAN can give a metal moments that are too large, or that the real one lacks, and can choose the wrong order."], "caution": "Some of these results are doubtful; see the notes after them.", "values": {"formation_energy_eV_per_atom": -0.325, "energy_above_hull_meV_per_atom": 135, "cohesive_energy_eV_per_atom": 4.46, "band_gap_eV": 0.0, "states_at_fermi_level_per_eV_per_atom": 0.25, "unenhanced_sommerfeld_coefficient_mJ_per_K2_per_mol_of_atoms": 0.58, "density_g_per_cm3": 5.24, "volume_Å3_per_atom": 18.46, "magnetic_order": "antiferromagnetic", "kind_of_order_is_decided_in_this_method": true, "net_moment_μB_per_formula_unit": 0.0, "dimensions_of_bonding": 3, "is_polar": false, "nearest_neighbours_Å": {"Fe–N": 1.73, "Fe–Ge": 2.4, "Ba–N": 2.8}, "neighbours": {"Ba": "7 N (2 at 2.80 and 5 at 3.26 to 3.68 Å, the nearest two 114° apart), 6 Fe (2 at 3.40, 2 at 3.51 and 2 at 3.76 Å) and 3 Ge (1 at 3.45 and 2 at 3.53 Å)", "Fe": "2 N at 1.73 and 1.74 Å (120° apart), 2 Ge at 2.40 Å, 3 Fe (1 at 2.48, 1 at 2.49 and 1 at 2.73 Å) and 3 Ba (1 at 3.40, 1 at 3.51 and 1 at 3.76 Å) [2 more Fe at 3.70 Å]", "Ge": "4 Fe at 2.40 Å and 3 Ba (1 at 3.45 and 2 at 3.53 Å)", "N1": "2 Fe at 1.73 Å (92° apart) and 3 Ba (1 at 2.80 and 2 at 3.26 Å) [distorted NFe₂Ba₃ square pyramid]", "N2": "2 Fe at 1.74 Å (91° apart) and 3 Ba (1 at 2.80 and 2 at 3.29 Å) [distorted NFe₂Ba₃ square pyramid]"}, "shortest_distances_of_other_pairs_Å": {"Ge–Ge": 3.95}, "lowest_mixture_of_other_formulas": [{"formula": "BaGeN2", "space_group": "Cmce", "share_of_atoms": 0.583, "formation_energy_eV_per_atom": -0.687, "structure_is_by_analogy": true}, {"formula": "Fe15Ge", "space_group": "Cmmm", "share_of_atoms": 0.333, "formation_energy_eV_per_atom": -0.034, "structure_is_by_analogy": true}, {"formula": "BaFeN2", "space_group": "Cmce", "share_of_atoms": 0.083, "formation_energy_eV_per_atom": -0.573, "structure_is_by_analogy": true}], "energy_above_that_mixture_meV_per_atom": 135}, "structure": {"cell": {"a": 6.486, "b": 4.974, "c": 7.391, "beta": 111.7}, "sites": [["Ba", "2e", 0.1814, 0.25, 0.3477], ["Fe", "4f", 0.3622, 0.5003, 0.8083], ["Ge", "2e", 0.701, 0.25, 0.9384], ["N", "2e", 0.1647, 0.25, 0.7213], ["N", "2e", 0.6131, 0.25, 0.3465]], "relaxed_in": "r²SCAN", "before_relaxation": {"source": "a calculated one from the Alexandria database", "space_group": "P2_1/m", "cell": {"a": 6.467, "b": 4.916, "c": 7.463, "beta": 111.58}, "sites": [["Ba", "2e", 0.1823, 0.25, 0.3475], ["Fe", "4f", 0.3632, 0.5003, 0.8089], ["Ge", "2e", 0.7033, 0.25, 0.9411], ["N", "2e", 0.1627, 0.25, 0.7226], ["N", "2e", 0.6177, 0.25, 0.3486]]}}, "notes_on_the_results": {"notes": ["The states at the Fermi level are averaged over about 0.1 eV. Its bands overlap so little that this average may be what gives it most of them, so they and the Sommerfeld coefficient are only rough.", "In a separate calculation of its elastic constants at 0 K, a strain lowered the structure's energy, so it came out mechanically unstable. These values are for it undistorted.", "Through its 7 N, Ba shares faces with 2 Ba, edges with 4 Ba, and corners with 2 Ba. That count leaves out Fe and Ge.", "The formation energy is relative to bcc Ba, ferromagnetic bcc Fe, diamond Ge and N₂ molecules.", "It has no gap, as the valence and conduction bands overlap, by at least 0.13 eV.", "Without a U, r²SCAN may turn an insulating nitride with moments into a metal: in our tests HSE06 opened a gap of over 0.3 eV in 12 of 40 such metals."]}, "run_times": {"relaxation_and_ground_state": ["The learned potential PET-OMat, first guess at the structure, which DFT may not use (12 atoms): 12 s on 4 vCPUs (AMD EPYC).", "r²SCAN single point, 4 runs (12 atoms): from 13 s (200 k-points, light settings) to 25 s (48 k-points, spin-polarised) on 4 vCPUs (AMD EPYC), summing to 74 s.", "r²SCAN single point, 46 runs: from 7 s (12 atoms, 240 k-points, light settings) to 53 s (24 atoms, 240 k-points, spin-polarised) on 16 vCPUs (AMD EPYC), summing to 19 min.", "r²SCAN relaxation, 10 runs: from 14 s (12 atoms, 180 k-points, 6 steps) to 83 s (12 atoms, 180 k-points, spin-polarised, 11 steps) on 16 vCPUs (AMD EPYC), summing to 6.8 min.", "r²SCAN single point with band energies, 3 runs (24 atoms, 210 k-points, spin-polarised): from 32 s (bands at 15 k-points) to 1.7 min (bands at 168 k-points) on 16 vCPUs (AMD EPYC), summing to 3.3 min.", "Together these used 7.8 vCPU-hours."]}}